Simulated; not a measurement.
{"subject": "Segregation of Zn in place of Si to the (112)[1-10] symmetric tilt boundary of MoSi2 (C11b)", "series": ["Guests in place of Si at the (112)[1-10] symmetric tilt boundary of MoSi2 (C11b), in which the guest changes", "Zn in place of Si at the grain boundaries of MoSi2 (C11b), in which the boundary changes"], "method": "Plane-wave PAW r²SCAN, at a cutoff of 450 eV, with no spin–orbit coupling, zero-point energy or entropy. The periodic cell has 168 sites and one guest for every 0.82 nm² of the boundary, 9.1 Å from its images. Its size is fixed, and its second boundary, whose atoms are held, is 14.1 Å away. The learned potential PET-MAD proposed forms at the boundary from 36 starts. r²SCAN relaxed 6 of those forms, mostly the likeliest to be lowest. The perfect crystal, in a cell of 81 sites, was searched likewise. Throughout, the perfect crystal included, the guest replaces one Si atom. It may prefer another sort of site, which isn't compared here. A guest beside a vacancy wasn't tried, and a large one may lie lower there. Relaxations ran to 0.015 eV/Å, looser than the program's default, on 5 k-points with a Gaussian smearing of 0.25 eV. Each energy is a single point on 24 k-points, at a smearing of 0.15 eV, with a search for lower electronic states, extrapolated to no smearing. In those the program solves a few k-points and interpolates to the rest, which isn't its default, and the search's trials take a coarser mesh. The other cells' meshes are about as dense. The other methods are such single points on r²SCAN's lowest structures, scaled to their own volume of MoSi2: PBEsol (300 eV, lengths × 0.9978) and RPBE (300 eV, lengths × 1.0101). Neighbours are an element's atoms up to 1.25 times as far as its nearest. A segregation energy is a form's energy less that of the guest's lowest form in the perfect crystal, so a negative one means that the boundary binds it. Whether the guest would dissolve or precipitate isn't tested.", "known_errors": "In our tests on 6 cases in conducting compounds, twice the area moved the lowest segregation energy by 0.03 eV on average (3% of the mean size, and at most 0.05 eV), and the change in the work of separation by 0.02 eV on average (2% of the mean size, and at most 0.03 eV). Harder searches on other potentials found a form over 0.05 eV lower, in the bulk or at the boundary, in 1 of 20 random cases, and on the faces in 1 of 20. The wider cells were of NiAl, RuAl and TiN, the searches were in those, ZrN and TaN, and neither had a silicide or an antisite. In MoSi2 and WSi2 a defect's energy can converge slowly with the cell's size. So a weak binding's sign may differ at a lower coverage. For Si sites at this twin the two cells' errors mostly cancel, so the perfect crystal's usual cell is kept. ", "lab_check": "Too few measurements could be compared to pass or fail our segregation energies in conducting compounds. Against the only one, a loosely measured free energy in NiAl, r²SCAN bound the guest too strongly, by 438% of the measured size.", "clean_boundary": {"method": "r²SCAN", "crystal": "C11b", "disorientation_deg": 60.05, "energy_J_m2": 1.623, "excess_volume_A": 0.39, "work_of_separation_J_m2": 3.45, "roomiest_hole_radius_A": 2.3, "roomiest_hole_radius_in_the_bulk_A": 1.73, "repeat_in_coincidence_cells": 1, "found_by": "A search of 1,605 trials on interatomic potentials, ranked by the learned PET-MAD, varied the grains' slide, the boundary's number of atoms and its repeat, at the crystal's composition. r²SCAN relaxed the lowest candidates, and this is the lowest of those that ended soundly, or the simplest that ties with it."}, "in_the_perfect_crystal": [{"form": "in place of Si", "r²SCAN": {"site_without_the_guest": {"neighbours": "9 Si at a mean 2.88 Å and 5 Mo at a mean 2.60 Å", "Voronoi_volume_A3": 13.4}, "guest_to_neighbours_A": {"Si": [2.56, 2.58, 2.58, 2.58, 2.58, 3.17, 3.17, 3.17, 3.17], "Mo": [2.65, 2.68, 2.68, 2.68, 2.68]}, "guest_Voronoi_volume_A3": 13.5, "largest_move_of_the_host_A": 0.06, "guest_Bader_charge_e": 0.1}}], "at_the_boundary": [{"form": "in place of Si, 1.1 Å from the plane", "such_places_per_nm2": 9.78, "r²SCAN": {"site_without_the_guest": {"neighbours": "4 Si at a mean 2.48 Å and 4 Mo at a mean 2.62 Å", "Voronoi_volume_A3": 13.9}, "guest_to_neighbours_A": {"Si": [2.24, 2.39, 2.56, 2.56], "Mo": [2.55, 2.59, 2.82, 2.82]}, "guest_Voronoi_volume_A3": 14.1, "largest_move_of_the_host_A": 0.08, "guest_Bader_charge_e": -0.08}}, {"form": "in place of Si, 1.3 Å from the plane (the roomiest site)", "such_places_per_nm2": 9.78, "r²SCAN": {"site_without_the_guest": {"neighbours": "5 Si at a mean 2.65 Å and 5 Mo at a mean 2.66 Å", "Voronoi_volume_A3": 14.5}, "guest_to_neighbours_A": {"Si": [2.55, 2.56, 2.56, 2.62, 2.7], "Mo": [2.66, 2.71, 2.72, 2.72, 2.86]}, "guest_Voronoi_volume_A3": 14.8, "largest_move_of_the_host_A": 0.08, "guest_Bader_charge_e": 0.04, "segregation_energy_eV": -0.21}}, {"form": "in place of Si, 2.8 Å from the plane", "such_places_per_nm2": 9.78, "r²SCAN": {"site_without_the_guest": {"neighbours": "9 Si at a mean 2.86 Å and 5 Mo at a mean 2.64 Å", "Voronoi_volume_A3": 13.7}, "guest_to_neighbours_A": {"Si": [2.56, 2.61, 2.61, 2.65, 2.68, 2.9, 2.9], "Mo": [2.67, 2.68, 2.68, 2.74, 2.8]}, "guest_Voronoi_volume_A3": 13.8, "largest_move_of_the_host_A": 0.08, "guest_Bader_charge_e": 0.14, "segregation_energy_eV": -0.15}}, {"form": "in place of Si, 3.6 Å from the plane (the tightest site)", "such_places_per_nm2": 9.78, "r²SCAN": {"site_without_the_guest": {"neighbours": "5 Si at a mean 2.57 Å and 5 Mo at a mean 2.60 Å", "Voronoi_volume_A3": 13.0}, "guest_to_neighbours_A": {"Si": [2.38, 2.51, 2.52, 2.62, 2.63], "Mo": [2.59, 2.67, 2.67, 2.68, 2.72]}, "guest_Voronoi_volume_A3": 13.1, "largest_move_of_the_host_A": 0.08, "guest_Bader_charge_e": 0.09, "segregation_energy_eV": -0.07}}], "cohesion": {"method": "The cell is parted at the weakest cut that was found for the clean boundary (others may be as weak) by 13 Å of vacuum, with a dipole correction, and relaxed. The change in the work of separation is the guest's energy on the faces less that in its lowest form at the boundary (Rice and Wang's measure), so a positive one strengthens it and a negative one embrittles it. This is ideal brittle parting, with no plasticity, and it matters only as far as the guest gathers there. r²SCAN relaxed 3 of the potential's forms on the faces.", "lab_check": "Too few measurements could be compared to pass or fail our changes to cohesion in conducting compounds. r²SCAN had the right sign for 0 of 2 guests that mechanical tests find to strengthen NiAl's boundaries, or for 2 of 2 with the guest left where the cut finds it. No other compound was checked.", "with_the_guest_in_its_lowest_form_on_or_just_under_either_face": {"form": "0.6 Å beyond the outermost plane of a face that ends in Si, with one Si site left empty on the other face", "r²SCAN": {"site_without_the_guest": {"neighbours": "1 Si at a mean 2.34 Å and 3 Mo at a mean 2.57 Å"}, "guest_to_neighbours_A": {"Mo": [2.6, 2.72], "Si": [2.61, 2.86, 2.86, 3.23, 3.23]}, "largest_move_of_the_host_A": 0.23, "guest_Bader_charge_e": 0.22, "change_in_work_function_eV": -0.24, "segregation_energy_eV": -0.37}, "change_in_work_of_separation_eV_per_guest": {"r²SCAN": -0.11, "PBEsol": -0.27, "RPBE": -0.37}, "at_this_coverage": {"r²SCAN": {"J_m2": -0.02, "percent_of_the_clean_work": -0.6}}, "agreement": "The methods agree on the sign. In r²SCAN, PBEsol and RPBE it lowers the work of separation of the boundary. They span 0.26 eV, or 70% of the largest."}, "with_the_guest_left_where_that_cut_finds_it": "the same form"}, "structure": {"about": "The lowest form at the boundary, relaxed in r²SCAN, in Å, from the guest outwards. The boundary is normal to z.", "cell": [[9.056, 0.0, 0.0], [4.528, 9.035, 0.0], [0.0, 0.0, 28.2]], "atoms": "Zn 0.00 0.00 0.00; Si 0.00 -0.09 2.24; Si 0.00 0.04 -2.39; Mo 0.00 -2.30 -1.09; Si -2.24 1.24 -0.20; Si 2.24 1.24 -0.20; Mo 0.00 2.35 -1.09; Mo 2.32 -1.07 1.19; Mo -2.32 -1.07 1.19; Si -2.24 -1.08 -1.55; Si 2.24 -1.08 -1.55; Si -2.25 1.22 2.47; Si 2.25 1.22 2.47; Mo -2.27 1.16 -2.96; Mo 2.27 1.16 -2.96; Si -2.26 -3.27 -0.19; Si 2.26 -3.27 -0.19; Mo 0.00 2.26 3.34; Mo 0.00 -2.26 3.36; Si 0.00 -2.23 -3.60; Si 0.00 2.29 -3.61; Mo 2.26 3.45 1.16; Mo -2.26 3.45 1.16; Si -2.26 3.43 -1.60; Si 2.26 3.43 -1.60; Si 0.00 4.50 0.01; Si -4.53 -0.04 0.01; Si -2.26 -1.11 3.89; Si 2.27 -1.11 3.89; Si 0.00 0.01 4.68; Si -2.27 -3.29 2.49; Si 2.27 -3.29 2.49; Si -2.26 -1.08 -4.25; Si 2.27 -1.08 -4.25; Mo 0.00 0.03 -4.94; Si 0.00 4.46 2.27; Mo -2.27 -3.35 -2.96; Mo 2.27 -3.35 -2.96; Si -4.53 -0.06 2.28; Si 0.00 -4.48 -2.40; Si 4.53 0.02 -2.41; Mo -4.53 -2.23 -1.05; Mo 4.53 2.28 -1.06; Si -2.27 3.40 3.89; Si 2.27 3.40 3.89; Mo -2.26 1.14 5.25; Mo 2.26 1.14 5.25; Si -2.26 3.43 -4.26; Si 2.26 3.43 -4.26; Mo -4.53 -2.26 3.36; Mo 4.53 2.27 3.36; Si -2.26 1.15 -5.56; Si 2.27 1.15 -5.56; Si -4.53 -2.23 -3.59; Si 4.53 2.29 -3.60; Si 0.00 2.26 5.88; Si 0.00 -2.25 5.89; Si 4.53 4.47 0.01; Si 0.00 -4.51 4.70; Si 4.53 0.01 4.70; Si 0.00 -2.22 -6.25; Mo -2.26 -3.38 5.25; Mo 2.27 -3.38 5.25; Si 0.00 2.30 -6.25; Mo 0.00 -4.49 -4.95; Mo 4.53 0.03 -4.95; Si 4.53 4.46 2.28; Si -4.53 -4.49 -2.41; Si -2.26 -3.36 -5.56; Si 2.27 -3.36 -5.56; Si -2.26 -1.10 6.55; Si 2.26 -1.10 6.55; Mo 0.00 0.02 7.24; Mo -2.26 -1.10 -6.87; Mo 2.26 -1.10 -6.87; Si 0.00 0.02 -7.54; Si -2.26 3.42 6.55; Si 2.26 3.42 6.55; Si -4.53 -2.25 5.89; Si 4.53 2.27 5.89; Si -4.53 -4.51 4.70; Mo -2.26 3.42 -6.87; Mo 2.27 3.42 -6.87; Si -4.53 -2.22 -6.25; Si 4.53 2.30 -6.25; Mo -4.53 -4.48 -4.96; Si -2.26 1.14 7.85; Si 2.26 1.14 7.85; Mo 0.00 -4.50 7.24; Mo 4.53 0.02 7.24; Si -2.26 1.17 -8.21; Si 2.27 1.17 -8.21; Si 0.00 -4.50 -7.54; Si 4.53 0.02 -7.54; Si 0.00 -2.23 8.54; Si -2.26 -3.38 7.85; Si 2.27 -3.38 7.85; Si 0.00 2.29 8.54; Mo 0.00 -2.23 -8.87; Si -2.26 -3.35 -8.21; Si 2.26 -3.35 -8.21; Mo 0.00 2.29 -8.87; Mo -2.26 -1.11 9.16; Mo 2.27 -1.11 9.16; Mo -4.53 -4.50 7.24; Si -2.26 -1.09 -9.40; Si 2.27 -1.09 -9.40; Si 0.00 0.01 9.83; Si -4.53 -4.50 -7.54; Si -4.53 -2.23 8.54; Si 4.53 2.29 8.54; Mo -2.26 3.41 9.16; Mo 2.27 3.41 9.16; Mo -4.53 -2.23 -8.87; Si 0.00 0.03 -10.21; Mo 4.53 2.29 -8.87; Si -2.26 3.42 -9.40; Si 2.27 3.42 -9.40; Si -2.26 1.16 10.50; Si 2.27 1.16 10.50; Si 0.00 -4.51 9.83; Si 4.53 0.01 9.83; Mo -2.26 1.16 -10.76; Mo 2.27 1.16 -10.76; Si 0.00 -4.49 -10.21; Si 4.53 0.03 -10.21; Si -2.26 -3.36 10.50; Si 2.27 -3.36 10.50; Mo 0.00 -2.24 11.16; Mo 0.00 2.28 11.16; Mo -2.26 -3.36 -10.76; Mo 2.27 -3.36 -10.76; Si -4.53 -4.51 9.83; Si 0.00 2.20 -11.61; Si 0.00 -2.32 -11.61; Si -2.26 -1.10 11.69; Si 2.27 -1.10 11.69; Si -4.53 -4.49 -10.21; Si -2.26 -1.04 -11.82; Si 2.27 -1.04 -11.82; Mo -4.53 -2.24 11.16; Mo 4.53 2.28 11.16; Si -2.26 3.42 11.69; Si 2.27 3.42 11.69; Si 0.00 0.02 12.50; Si -2.26 3.48 -11.82; Si 2.27 3.48 -11.82; Si 4.53 2.20 -11.61; Si -4.53 -2.32 -11.61; Mo 0.00 -0.02 -12.95; Si 0.00 -4.50 12.50; Mo -2.26 1.16 13.05; Mo 2.27 1.16 13.05; Si 4.53 0.02 12.50; Mo -2.26 -3.36 13.05; Mo 2.27 -3.36 13.05; Mo 0.00 4.50 -12.95; Mo -4.53 -0.02 -12.95; Si -4.53 -4.50 12.50; Si 0.00 2.20 13.90; Si 0.00 -2.32 13.90; Si -2.26 -1.04 -14.08; Si 2.27 -1.04 -14.08; Mo 4.53 4.50 -12.95; Si -2.26 3.48 -14.08; Si 2.27 3.48 -14.08; Si 4.53 2.20 13.90; Si -4.53 -2.32 13.90"}, "run_times": ["relaxations with the learned potential PET-MAD, which propose the guest's sites, 3 runs (81 to 168 atoms): 62 to 187 s each on 16 vCPUs (AMD EPYC, Intel Xeon).", "r²SCAN relaxation, 17 runs (81 to 168 atoms): 65 to 990 s each on 8 vCPUs (AMD EPYC, Intel Xeon).", "r²SCAN single point, with a search for lower electronic states, in the DFT code, 2 runs (81 atoms): 302 to 466 s each on 8 vCPUs (AMD EPYC).", "PBEsol stresses of the perfect crystal, for its lattice, in the DFT code (3 atoms): 20 s on 16 vCPUs (AMD EPYC).", "PBEsol single point, with a search for lower electronic states, in the DFT code, 2 runs (81 atoms): 118 to 132 s each on 8 vCPUs (AMD EPYC).", "RPBE stresses of the perfect crystal, for its lattice, in the DFT code (3 atoms): 19 s on 16 vCPUs (AMD EPYC).", "RPBE single point, with a search for lower electronic states, in the DFT code, 2 runs (81 atoms): 111 to 128 s each on 8 vCPUs (AMD EPYC).", "r²SCAN single point, with a search for lower electronic states, in the DFT code, 6 runs (168 atoms): 40 to 85 s each on one H200.", "PBEsol single point, with a search for lower electronic states, in the DFT code, 4 runs (168 atoms): 19 to 33 s each on one H200.", "RPBE single point, with a search for lower electronic states, in the DFT code, 3 runs (168 atoms): 24 to 33 s each on one H200.", "RPBE single point, with a search for lower electronic states, in the DFT code (168 atoms): 23 s on one H100.", "r²SCAN single point, with a search for lower electronic states, in the DFT code (168 atoms): 58 s on one H100."]}